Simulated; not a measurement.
{"formula": "Pd14GaSn", "space_group": "P4/mmm", "property": "orbital make-up of the electronic states", "method": {"name": "r²SCAN, with Löwdin's projections of the states", "program": "our DFT code", "known_error": "In our tests on 61 crystals, our DFT code and VASP agreed within 0.05 eV on a centre and 1 point on a share nine times in ten, but another choice of orbitals often changes a share by 10 to 60% of itself, and typically moves a centre by 0.1 eV, or by 0.3 for an early metal's d and 0.7 for a metal's p."}, "notes": ["Our DFT code projects the states on free atoms' orbitals, made orthogonal by Löwdin's method, and our own script averages over energy, so counts and shares are approximate.", "A shell's centre is the mean energy of the middle 80% of its filled states, over all its element's atoms, and its marks are the means around their 10% and 90% points. Its count includes its share of the bonds, so a formally empty shell has one too.", "Energies are from the Fermi level, and states are counted down to −12 eV, or −17 for Ga 4s, Ga 4p, Sn 5s and Sn 5p. A shell may have gaps between its marks, so its centre is a mean and needn't be a level. Weight in a distant band can pull a mark far out, and the centre too.", "Densities of states are of both spins, and are converged to about 5%, except beside narrow peaks and in dips. Those at the Fermi level are averaged over about 0.1 eV, so beside a steep edge they take in its tail.", "The rest of the states lies in shells that aren't named, such as most elements' outer s, or in no orbital, as between the atoms. Most metals' empty p shells aren't projected on, so their neighbours' counts and shares take in part of that weight.", "These states are calculated without spin–orbit coupling, which would split Sn 5p."], "values": {"filled_shells": {"Pd 4d": {"electrons_per_atom": 9.3, "centre_eV": -2.56, "lower_mark_eV": -4.6, "upper_mark_eV": -0.6}, "Ga 4s": {"electrons_per_atom": 1.2, "centre_eV": -6.92, "lower_mark_eV": -7.9, "upper_mark_eV": -1.6}, "Ga 4p": {"electrons_per_atom": 2.0, "centre_eV": -3.88, "lower_mark_eV": -5.6, "upper_mark_eV": -1.3}, "Sn 5s": {"electrons_per_atom": 1.3, "centre_eV": -8.32, "lower_mark_eV": -9.5, "upper_mark_eV": -2.1}, "Sn 5p": {"electrons_per_atom": 2.4, "centre_eV": -4.38, "lower_mark_eV": -5.8, "upper_mark_eV": -1.5}}, "states_at_the_fermi_level_per_eV_per_atom": 0.87, "mean_states_per_eV_per_atom_in_ranges_from_the_fermi_level": {"−1.5 to 0 eV": 1.62, "−0.3 to 0 eV": 1.38, "0 to 0.3 eV": 0.65, "0 to 1.5 eV": 0.38}, "shares_at_the_fermi_level_percent": {"Pd 4d": 90, "Sn 5p": 2, "Ga 4p": 1, "Sn 5s": 1, "the rest": 6}, "states_at_the_fermi_level_per_eV_per_atom_of_its_element": {"Pd 4d": 0.9, "Ga 4s": 0.053, "Ga 4p": 0.19, "Sn 5s": 0.073, "Sn 5p": 0.22}}, "structure": {"cell": {"a": 5.632, "c": 7.624}, "sites": [["Pd", "1a", 0, 0, 0], ["Pd", "1c", 0.5, 0.5, 0], ["Pd", "2e", 0, 0.5, 0.5], ["Pd", "2f", 0, 0.5, 0], ["Pd", "8r", 0.2471, 0.2471, 0.2538], ["Ga", "1b", 0, 0, 0.5], ["Sn", "1d", 0.5, 0.5, 0.5]], "relaxed_in": "r²SCAN", "starting_structure": "a calculated one from the Alexandria database"}, "ground_state": {"method": "r²SCAN", "program": "our DFT code", "energy_above_hull_meV_per_atom": 19, "magnetic_order": "none"}, "notes_on_the_results": {"notes": ["Within 1.5 eV of the Fermi level the density of states, per eV and atom and averaged over about 0.1 eV, is highest (2.16) at the lower end of that range. Within 1.5 eV of the Fermi level it is lowest (0.22) at the upper end of that range."]}, "run_times": {"this_property": ["Our DFT code, r²SCAN single point with density of states (16 atoms, 245 k-points, 1,296-point k-mesh for the density of states): 34 s on 16 vCPUs (AMD EPYC)."]}}